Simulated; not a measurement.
{"formula": "Li2Nb2SeS3", "space_group": "P3m1", "property": "lattice thermal conductivity", "of": {"temperature_K": 600}, "method": {"name": "the phonons' Boltzmann equation with three-phonon, four-phonon and isotope scattering, and wave-like tunnelling between branches, on forces from r²SCAN", "program": "The DFT code, phono3py 4.13 and FourPhonon 1.3, with our own scripts for the force constants", "known_error": "In our test of r²SCAN near 300 K on 7 crystals with such strongly damped phonons, it was typically a factor of 1.4 from the measured value, and mostly too low."}, "notes": ["Se and S are ordered here on sites with like surroundings, over which a real sample may mix them at random. The conductivity is the ordered model's. Scattering by disorder is left out, so the disordered alloy's may be several times lower, above all where it mixes unlike masses.", "The conductivity is a mean over directions, for the perfect lattice as it is at 0 K, whether or not that survives to this temperature.", "The force constants were fitted to the forces in 170 randomly displaced supercells, with Born charges found by perturbation theory with r²SCAN.", "The strongest bonds set the cubic forces' share, which says little of a loosely held atom.", "The carriers' medians are weighted by the heat that each mode carries, and that of the free path needn't be the product of the other two. These medians follow whichever modes still carry the heat, so more scattering can raise them.", "The carriers' speed along a direction is only its part that way, and the figures that name no direction are of the mean.", "Branches are counted from the lowest at each wavevector.", "The phonons' mesh has 1,445 wavevectors, and a listed mode's share of the heat is that of all its equivalent wavevectors together. The modes nearest Γ also stand for the longer waves that the mesh misses, so their shares, and those of the lowest frequencies, depend on the mesh.", "Tunnelling between branches is in the conductivity, and is left out of the shares of the heat and of the medians.", "An element's sites are numbered in the order in which the structure lists them.", "Wavevectors q are in the reciprocal axes of the conventional cell."], "caution": "Some of these results are doubtful; see the notes after them.", "values": {"conductivity_W_per_m_K": 4.5, "conductivity_by_axis_W_per_m_K": {"a": 6.3, "b": 6.3, "c": 0.72}, "isotopically_pure_conductivity_W_per_m_K": 4.5, "conductivity_in_100_nm_grains_W_per_m_K": 3.8, "conductivity_by_axis_within_one_100_nm_grain_W_per_m_K": {"a": 5.3, "b": 5.3, "c": 0.6}, "frequency_below_which_heat_is_carried_in_100_nm_grains_cm-1": {"50%": 125, "90%": 165}, "percent_of_heat_by_the_lowest_three_branches_in_100_nm_grains": 47, "lattice_thermal_diffusivity_mm2_per_s": 1.8, "isochoric_heat_capacity_MJ_per_m3_K": 2.44, "heat_carriers": {"median_free_path_nm": 11, "median_speed_km_per_s": 3.0, "median_lifetime_ps": 4.4, "percent_of_heat_capacity_that_carries_half_the_heat": 3.8}, "heat_carriers_along_the_best_direction": {"median_speed_km_per_s": 2.5, "median_lifetime_ps": 4.4, "percent_of_heat_capacity_that_carries_half_the_heat": 2.5}, "heat_carriers_along_the_worst_direction": {"median_speed_km_per_s": 2.5, "median_lifetime_ps": 7.2, "percent_of_heat_capacity_that_carries_half_the_heat": 0.1}, "frequency_below_which_heat_is_carried_cm-1": {"50%": 121, "90%": 165}, "percent_of_heat_by_frequency_cm-1": {"0 to 40": 7, "40 to 60": 12, "60 to 80": 6, "80 to 100": 8, "100 to 120": 17, "120 to 140": 22, "140 to 160": 18, "160 to 180": 7, "180 to 200": 2, "over 200": 3}, "percent_of_heat_by_branch": {"1": 11, "2": 21, "3": 19, "4": 14, "5": 16, "6": 16, "7 to 24": 4}, "modes_that_carry_the_most_heat": [{"branch": 3, "at": "q = (1/17, 0, 0)", "equivalent_wavevectors": 6, "frequency_cm-1": 42, "speed_km_per_s": 6.2, "lifetime_ps": 24, "percent_of_heat": 5.5}, {"branch": 2, "at": "q = (1/17, 0, 0)", "equivalent_wavevectors": 6, "frequency_cm-1": 26, "speed_km_per_s": 3.8, "lifetime_ps": 34, "percent_of_heat": 2.9}, {"branch": 2, "at": "q = (1/17, 1/17, 0)", "equivalent_wavevectors": 6, "frequency_cm-1": 44, "speed_km_per_s": 3.7, "lifetime_ps": 15, "percent_of_heat": 0.9}, {"branch": 3, "at": "q = (0, 0, 1/5)", "equivalent_wavevectors": 2, "frequency_cm-1": 26, "speed_km_per_s": 5.1, "lifetime_ps": 20, "percent_of_heat": 0.8}, {"branch": 2, "at": "q = (1/17, 1/17, 1/5)", "equivalent_wavevectors": 12, "frequency_cm-1": 47, "speed_km_per_s": 3.6, "lifetime_ps": 6.7, "percent_of_heat": 0.7}, {"branch": 6, "at": "q = (2/17, 1/17, 0)", "equivalent_wavevectors": 12, "frequency_cm-1": 114, "speed_km_per_s": 4.6, "lifetime_ps": 4.8, "percent_of_heat": 0.7}, {"branch": 5, "at": "q = (2/17, 1/17, 0)", "equivalent_wavevectors": 12, "frequency_cm-1": 101, "speed_km_per_s": 4.3, "lifetime_ps": 5.5, "percent_of_heat": 0.7}, {"branch": 6, "at": "q = (3/17, 1/17, 0)", "equivalent_wavevectors": 12, "frequency_cm-1": 142, "speed_km_per_s": 4.1, "lifetime_ps": 6.2, "percent_of_heat": 0.7}], "heat_capacity_weighted_anharmonic_linewidth_percent_of_frequency": 4.8, "that_linewidth_without_four_phonon_scattering_percent": 1.8, "cubic_forces_at_classical_thermal_displacements_percent_of_harmonic": 20, "four_phonon_percent_of_heat_carrying_phonons_scattering": 12, "tunnelling_percent_of_conductivity": 5}, "structure": {"cell": {"a": 3.406, "c": 13.083}, "sites": [["Li", "1a", 0, 0, 0], ["Li", "1a", 0, 0, 0.4902], ["Nb", "1a", 0, 0, 0.2431], ["Nb", "1a", 0, 0, 0.7324], ["Se", "1b", "1/3", "2/3", 0.8625], ["S", "1b", "1/3", "2/3", 0.6137], ["S", "1c", "2/3", "1/3", 0.1235], ["S", "1c", "2/3", "1/3", 0.3623]], "relaxed_in": "r²SCAN", "starting_structure": "a calculated one from the Open Quantum Materials Database"}, "ground_state": {"method": "r²SCAN", "program": "dft", "energy_above_hull_meV_per_atom": 7, "magnetic_order": "none"}, "notes_on_the_results": {"notes": ["The conductivity would be 16% higher without four-phonon scattering, and unchanged in the relaxation-time approximation.", "Our own correction for the longest sound waves, which phono3py's mesh samples poorly, gives 6% of the conductivity.", "The grains' walls are taken to scatter every phonon. The conductivity in grains includes 0.22 W/(m K) of tunnelling, which was calculated again with the walls' scattering added to the modes' widths. The values by axis within one grain include tunnelling.", "Tunnelling isn't calculated again for the mean values without four-phonon scattering and with one isotope of each element, but is held at 0.22 W/(m K).", "By the fitted force constants, the lowest optical mode at Γ is 55 cm⁻¹, moving the atoms mostly perpendicular to c, with 57% of its kinetic energy on Nb (35% on Nb1 and 21% on Nb2), 27% on S (10% on S2 and 10% on S3) and 17% on Se; and the lowest mode of the waves that double the cell, at A, is 35 cm⁻¹, moving the atoms mostly perpendicular to c, with 46% of its kinetic energy on Nb (46% on Nb2), 38% on Se and 15% on S (14% on S1). Under 40 cm⁻¹ the fit can be off by tens of cm⁻¹, and can hide a weak instability. A mode can be low because its atoms are heavy, so these shares needn't show which atom is held most loosely.", "At 600 K its phonons are strongly damped. Heat then also shifts their frequencies, which is left out, and can change the value by a third or more.", "A separate calculation of its harmonic spectrum, by frozen waves, found no imaginary mode at its own wavevectors.", "The remaining notes are on the crystal's structure and ground state.", "At its size, the gap in r²SCAN is typically 20 to 40% too narrow, by our tests, and can be under half the real one."]}, "run_times": {"this_property": ["Drawing of randomly displaced supercells: 1 s on 4 vCPUs (AMD EPYC).", "r²SCAN single point, 120 runs: from 7 s (40 atoms, 12 k-points) to 26 s (40 atoms, 20 k-points) on 16 vCPUs (Intel Xeon), summing to 25 min.", "r²SCAN single point, 54 runs: from 12 s (24 atoms, 18 k-points) to 40 s (32 atoms, 15 k-points) on 4 vCPUs, summing to 22 min.", "r²SCAN DFPT permittivity and Born charges with their ground state (8 atoms, 225 k-points, further k-points of its own for the field's response): 32 s on 16 vCPUs (Intel Xeon).", "phono3py and FourPhonon, phonon Boltzmann transport with three-phonon scattering and randomly sampled four-phonon processes, after a fit of force constants to given forces (8 atoms, 1,445 three-phonon q-points): 4.9 min on 16 vCPUs (Intel Xeon).", "Together these used 9.7 vCPU-hours."]}}